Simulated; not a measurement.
{"formula": "Zr3Sn2Se8", "space_group": "C2/m", "property": "point defect", "of": {"defect": "Se vacancy", "site": ["Se", "4i", 0.3835, 0, 0.5614]}, "method": {"name": "DD-RSH-CAM supercell at one k-point, with the atoms held where r²SCAN+rVV10 left them after a search in PBEsol, and corrected for its size", "program": "VASP 6.6.1, with our DFT code for the band gap and the permittivities, and pydefect 0.10.1 for the correction", "known_error": "Seven anion vacancies' levels were 0.2 eV from measured ones on average."}, "notes": ["A shallow level's depth isn't the hybrid's own, since the model takes its mass and permittivity from the study in r²SCAN."], "caution": "Some of these results are doubtful; see the notes after them.", "structure": {"cell": {"a": 14.494, "b": 7.68, "c": 6.749, "beta": 107.25}, "sites": [["Zr", "2a", 0, 0, 0], ["Zr", "4h", 0, 0.2623, 0.5], ["Sn", "4i", 0.2513, 0, 0.8341], ["Se", "4i", 0.1093, 0, 0.3982], ["Se", "4i", 0.3835, 0, 0.5614], ["Se", "8j", 0.1119, 0.2426, 0.9013]], "relaxed_in": "r²SCAN+rVV10", "starting_structure": "a calculated one from the Alexandria database"}, "values": {"host_band_gap_eV": 0.85, "stable_charges": [2, 1, 0], "further_charges_may_be_stable": true, "transition_levels": [{"charges": "+2/+1", "above_valence_band_eV": 0.85, "below_conduction_band_eV": 0.0, "kind": "shallow donor"}, {"charges": "+1/0", "above_valence_band_eV": 0.85, "below_conduction_band_eV": 0.0, "kind": "shallow donor"}]}, "ground_state": {"method": "r²SCAN+rVV10", "program": "our DFT code", "energy_above_hull_meV_per_atom": 82, "magnetic_order": "none"}, "notes_on_the_results": {"notes": ["Charges from +2 to 0 were calculated, in a supercell of 52 atoms whose images lie 10.2 Å apart. There, at one mean-value k-point, away from Γ, VASP relaxed seven defect structures with PBEsol, and then, with r²SCAN+rVV10, the best at each charge that the defect held. A relaxation stops, often at its first step in the second functional, once it is predicted to gain under 4 meV more in the first or 8 meV in the second, and that gain is counted. One that runs out of steps may have up to 50 meV left. The size correction (after Kumagai and Oba) uses a static permittivity of 35 to 97 by axis. Of three sites it is on the one that is lowest at a charge of +2, by 0.19 and 0.71 eV in PBEsol. Its other charges were started only there, and on another site its levels may differ.", "VASP then ran DD-RSH-CAM on two of the defect's structures and on the perfect cell, with the atoms held. Those are the states that were stable in r²SCAN or might become so, and the hybrid hasn't tested any other charge. The valence-band top is the perfect cell's highest level, moved by r²SCAN's step from its k-point to the true top, and the gap of 0.9 eV is DD-RSH-CAM's by our DFT code. These values leave out spin–orbit coupling, which hardly changes the ground state's gap. DD-RSH-CAM's share of exact exchange falls from 100% at short range to 8% at long range, which is the inverse of the crystal's electronic permittivity, and is half way between at 0.4 Å. Where a band edge is made of d levels whose shell isn't full, DD-RSH-CAM's gap can be far too wide: by 1 to 3 eV in the monoxides from MnO to NiO (Liu et al., 2020, J. Phys.: Condens. Matter 32, 015502). In our tests it is 0.7 eV too wide in TiO₂, whose shell is empty, and in LiCoO₂, whose cobalt has no moment, it is 6.5 eV where HSE06 gives 4.2.", "As the Fermi level rises through the gap, the defect's charge goes from +2 to +1, then 0. (+2/+1) is shallow: no deeper state of its electron was found, and a hydrogen-like model with a calculated band mass of 0.4 free-electron masses binds it by under 0.01 eV. (+1/0) is shallow: no deeper state of its electron was found, and a hydrogen-like model with a calculated band mass of 0.4 free-electron masses binds it by under 0.01 eV. No negative state was found to be stable in the gap.", "Counting from the valence-band top, the study from r²SCAN+rVV10's energies, in HSE06's gap of 0.9 eV, has (+2/+1) shallow, under 0.01 eV from the conduction-band bottom by a hydrogen-like model; (+1/0) shallow, under 0.01 eV from the conduction-band bottom by a hydrogen-like model.", "At a charge of +2, its 2 nearest Zr (at first 2.60 Å away) move about 0.45 Å outwards, and its nearest Sn (at first 3.03 Å away) moves about 0.05 Å outwards.", "In DD-RSH-CAM some of the charge is in a band at a charge of +1, so that state is left out.", "No run was made at a negative charge, since the search stops where PBEsol shows no level of the defect's own for more electrons, so such a state isn't ruled out.", "These further numbers aren't settled. A state at a charge of +1 isn't counted, since some of the charge is in a band. If it is counted, then by DD-RSH-CAM's own states, at +2 and +1, (+2/+1) lies 0.04 eV inside the conduction band. The energy of so spread an electron depends on the cell. At its one k-point, the perfect crystal's lowest empty level lies 0.26 eV above the conduction-band bottom, and the electron gains up to 0.13 eV by exchange with itself.", "The remaining notes are on the crystal's structure and ground state.", "At its size, the gap in r²SCAN+rVV10 is typically 20 to 40% too narrow, by our tests, and can be under half the real one."]}, "run_times": {"this_property": ["Our DFT code, r²SCAN DFPT permittivity and Born charges with their ground state (13 atoms, 72 k-points, 252-point k-mesh for the density and further k-points of its own for the field's response): 6.1 min on 16 vCPUs (Intel Xeon).", "Our DFT code, RPA@r²SCAN dielectric matrix at one q-point with its ground state (13 atoms, 2 k-points, 1,496 empty bands, 150 eV screening cutoff): 63 s on 16 vCPUs (Intel Xeon).", "Our DFT code, DD-RSH-CAM single point (13 atoms, 48 k-points): 3.4 min on 16 vCPUs (AMD EPYC).", "Our DFT code, DD-RSH-CAM's screened stand-in single point with band energies (13 atoms, 48 k-points, bands at 3 k-points): 6.7 min on 16 vCPUs (Intel Xeon).", "Our DFT code, r²SCAN single point, 2 runs (13 atoms): 13 s (30 k-points) and 20 s (120 k-points) on 4 vCPUs (Intel Xeon).", "Our DFT code, r²SCAN single point with band energies, 2 runs (13 atoms, 72 k-points): 12 s (bands at 37 k-points) and 16 s (bands at 117 k-points) on 16 vCPUs (AMD EPYC).", "Our DFT code, r²SCAN single point with band energies, 2 runs (13 atoms): 17 s (60 k-points, bands at 4 k-points) and 19 s (72 k-points, bands at 17 k-points) on 4 vCPUs.", "Our DFT code, HSE06 single point with band energies (13 atoms, 48 k-points, bands at 3 k-points): 7.1 min on 16 vCPUs (Intel Xeon).", "Our DFT code, r²SCAN DFPT Γ-point phonons, permittivity and Born charges with their ground state (13 atoms, 72 k-points, 252-point k-mesh for the density and further k-points of its own for the field's response): 5.4 min on 16 vCPUs (Intel Xeon).", "pydefect, finite-size charge corrections, 8 runs: 1 to 3 s each on 4 vCPUs (AMD EPYC), summing to 15 s.", "Its runs, timed or not, include those on the perfect crystal, and the semilocal search for the defect's structures."]}}